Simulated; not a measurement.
{"film": "organosilicate glass (SiCOH) with CH₂ as a quarter of its bridges", "gas": "H₂S", "bond": "Si–C", "reaction": "Si–C + H₂S → Si–SH + H–C", "method": "Plane-wave PAW DFT in VASP 6.6.1, at Γ, in fixed periodic cells with one molecule and no spin. The learned potential PET-MAD, with D3(BJ), proposed paths from each bond's roomiest sides, chose the bonds that DFT repeats, and chose the optimiser's steps. r²SCAN+rVV10 converged every minimum and saddle on its own forces at 400 eV, and relaxed down both sides of each saddle. Vibrations, and the energies that an outcome or a doubt quotes, are also at those settings. The other energies are single points at those structures, at 600 eV and with harder PAW datasets for most non-metals, in r²SCAN+rVV10, r²SCAN, rev-vdW-DF2 and PBE0-D3(BJ), of which the last three may prefer other structures. The top and the products were also tried as a triplet and with opposed spins, in r²SCAN+rVV10.", "cells": "The film is modelled by 5 periodic cells, with no surface, which were chosen from 12 for a low energy and a wide gap. Each was built from chosen groups, with no dangling bond, by Wooten, Winer and Weaire's bond switching on our own rough springs, at a chosen 1.75 g/cm³, so its chemistry is assumed, and a deposited film has more defects. The learned potential PET-MAD-S 1.6 then relaxed each, with or without a brief anneal, and kept whichever of 50 or more local disturbances lowered it, and r²SCAN+rVV10 relaxed it to zero stress. This record uses 3 of them, with their atoms relaxed again in VASP.", "atoms_in_a_cell": {"Si": 32, "C": 16, "O": 48, "H": 32}, "check_against_measurements": "These reactions missed our check against the literature, which is thin, and covers only H₂O and H₂ at Si–O, Ge–O, Si–Si and Si–N. With zero-point energies, r²SCAN+rVV10's lowest energies of reaction were 0.5 to 1.6 eV under four measured enthalpies, in silica, a sodium silicate and amorphous silicon, with one sign right. That mean error of 1.1 eV, or 530% of their size, misses both our first mark of 35% and the looser 0.3 eV that replaced it. Looking afterwards, we found each measured value between our lowest and typical ones, so these quickly made cells' most strained bonds are probably weaker than those that such measurements see. Only two of three measured orders were right, as H₂ came out harder to free from silicon than from its nitride. Two barriers met their mark of 25% on average, which says little: H₂'s release from silicon was 36% too high, and SiO₂'s typical barrier for H₂O matched a value that a model only extrapolates from the growth of cracks.", "known_errors": "In 14 such reactions of small molecules, all four functionals put the top too low against CCSD(T), by 0.16 to 0.23 eV on average (12 to 18%). So their agreement doesn't bound the error, and a rate may be 10³ to 10⁴ times too high at 25 °C, though tunnelling would raise the true one. Their energies of reaction were 0.03 to 0.05 eV off (4 to 8%). At 26 bonds in films, none of them a sulphide or selenide, our second DFT code agreed in r²SCAN+rVV10 to about 0.01 eV (1 to 2%). So did a 2×2×2 mesh, but for In₂O₃ and silicon's Si–Si, where it was 0.05 to 0.08 eV higher (3 to 13%). The search can miss the molecule's lowest pose near a bond, which leaves a barrier too low. The rest is by the learned potential. In a cell twice as wide, tops moved by 0.05 eV on average (3%) and products by 0.08 eV (13%), mostly down. The choice of random bonds leaves a typical value unsure by about 0.2 eV (11% of a top, and 27% of an energy of reaction), and a lowest value depends on these cells' few most strained bonds. In eight cases of silicon's compounds with no metal, a search with twice the effort moved no lowest or median top or energy of reaction by over 0.07 eV (7% of their mean size).", "definitions": "The molecule H–Y splits across one of the film's bonds M–X, to give M–Y and X–H. Here M is Si, X is C, and Y is the molecule's S. Energies over the free gas include the strain of making room in a cell of fixed volume, which a surface would spare, and which can outweigh the bonds' own energies in a dense film or for a large molecule. The molecule reacts alone, inside the film. A second molecule, a surface, a charge or a radical can lower the barrier greatly. Other reactions, as where H goes to an atom that isn't bonded to M, weren't searched, and may be easier or end lower. These products too may lie lower once they have moved further apart. The top is the path's highest saddle, and the barrier counts from the lowest minimum found before it, which is usually the intact molecule near the bond or bound to M. Its way through the film to that minimum isn't included, and may be the slower step. The potential also proposed other forms of the molecule and of the products near the path's two ends, and the ways between those and the path weren't followed. The energy of reaction is that of the products' lowest form found. Where the film relaxed lower once the gas was taken away, energies count from that. Rates are for one bond, by harmonic transition-state theory, with no tunnelling or back reaction. Only the molecule, M, X and X's own H vibrate, none more softly than 60 cm⁻¹. A prefactor goes with the barrier as given, and so holds the zero-point term. The rate at 1 bar is the rate once there times the chance that a molecule is there, in equilibrium with an ideal gas, and free energies have each gas at 1 bar. The film needn't last at these temperatures.", "search": "The cells have 96 such bonds. The potential searched 24 at random, and 24 more whose tops or products were their cell's lowest in a quicker look at the rest. At the random ones it found a saddle at 24. Those counts aren't DFT's.", "summary_eV": {"the lowest top over the free gas": {"r²SCAN+rVV10": 1.77, "r²SCAN": 2.06, "rev-vdW-DF2": 1.74, "PBE0-D3(BJ)": 1.79}, "the barrier at the bond with the lowest top": {"r²SCAN+rVV10": 2.36, "r²SCAN": 2.36, "rev-vdW-DF2": 2.31, "PBE0-D3(BJ)": 2.4}, "the lowest energy of reaction": {"r²SCAN+rVV10": -0.64, "r²SCAN": -0.35, "rev-vdW-DF2": -0.62, "PBE0-D3(BJ)": -0.74}, "a typical top over the free gas": {"r²SCAN+rVV10": 2.43, "r²SCAN": 2.73, "rev-vdW-DF2": 2.44, "PBE0-D3(BJ)": 2.45, "note": "It's over 3 bonds."}, "a typical barrier": {"r²SCAN+rVV10": 2.95, "r²SCAN": 2.97, "rev-vdW-DF2": 2.94, "PBE0-D3(BJ)": 3.0, "note": "It's over 3 bonds."}, "a typical energy of reaction": {"r²SCAN+rVV10": 0.53, "r²SCAN": 0.83, "rev-vdW-DF2": 0.64, "PBE0-D3(BJ)": 0.48, "note": "It's over 3 bonds."}}, "methods_agree_on": {"the sign of the lowest energy of reaction": true, "the sign of a typical energy of reaction": true, "the order of the bonds' tops": false, "the order of their energies of reaction": false}, "bonds": [{"cell": 1, "atoms_M_and_X": [7, 37], "chosen_for": "a low top", "outcome": "The path has one saddle. The barrier counts from another minimum of the molecule's, which lies 0.07 eV under the path's start.", "over_the_free_gas_and_the_bare_film_eV": {"before the top": {"r²SCAN+rVV10": -0.6, "r²SCAN": -0.3, "rev-vdW-DF2": -0.57, "PBE0-D3(BJ)": -0.62}, "top": {"r²SCAN+rVV10": 1.82, "r²SCAN": 2.11, "rev-vdW-DF2": 1.78, "PBE0-D3(BJ)": 1.84}, "products": {"r²SCAN+rVV10": 0.36, "r²SCAN": 0.62, "rev-vdW-DF2": 0.38, "PBE0-D3(BJ)": 0.31}}, "barrier_eV": {"r²SCAN+rVV10": 2.41, "r²SCAN": 2.41, "rev-vdW-DF2": 2.36, "PBE0-D3(BJ)": 2.46}, "r²SCAN+rVV10": {"zero-point_energies_to_add_eV": {"before the top": 0.06, "top": 0.02, "products": 0.17}, "top's_imaginary_wavenumber_with_the_rest_of_the_film_held_per_cm": 312, "bare_film": {"M's_neighbours_Å": "O 1.63, O 1.65, C 1.85, C 1.87", "X's_neighbours_Å": "H 1.10, H 1.10, Si 1.87, Si 1.87", "angles_at_X_from_M_degrees": [109, 110, 111], "distances_Å": {"M–X": 1.87}, "Bader_charges": {"M": 3.04, "X": -1.44}, "gap_at_Γ_eV": {"r²SCAN+rVV10": 5.5, "PBE0-D3(BJ)": 7.17}}, "before the top": {"distances_Å": {"M–X": 1.87, "M–Y": 3.87, "Y–H": 1.35, "X–H": 5.28}, "Bader_charges": {"M": 3.03, "X": -1.45, "Y": 0.03, "H": -0.01}, "Y's_neighbours_Å": "H 1.34, H 1.35", "gap_at_Γ_eV": {"r²SCAN+rVV10": 5.49, "PBE0-D3(BJ)": 7.13}}, "top": {"distances_Å": {"M–X": 2.28, "M–Y": 2.59, "Y–H": 1.98, "X–H": 1.2}, "Bader_charges": {"M": 2.95, "X": -1.09, "Y": -0.52, "H": 0.09}, "gap_at_Γ_eV": {"r²SCAN+rVV10": 4.29, "PBE0-D3(BJ)": 5.84}}, "products": {"distances_Å": {"M–X": 3.97, "M–Y": 2.14, "Y–H": 2.71, "X–H": 1.09}, "Bader_charges": {"M": 3.0, "X": -0.71, "Y": -0.69, "H": 0.02}, "Y's_neighbours_Å": "H 1.34, Si 2.14", "gap_at_Γ_eV": {"r²SCAN+rVV10": 5.04, "PBE0-D3(BJ)": 6.71}}, "atoms_about_M_at_the_top_Å": "Si(M) 0.00 0.00 0.00; O -0.79 -0.33 1.37; O -0.32 -1.47 -0.72; H(H) 1.63 0.55 0.49; C -0.38 1.12 -1.42; C(X) 2.26 -0.32 -0.06; H 0.07 0.69 -2.32; H -0.02 2.15 -1.29; S(Y) 0.73 2.16 1.22; H 2.73 0.35 -0.80; H 2.93 -0.37 0.81; H 1.06 1.64 2.41; Si 2.45 -2.07 -0.76; H 1.37 -2.80 1.29; O 1.61 -2.25 -2.16; O 4.00 -2.16 -1.19; H 3.17 3.42 0.61", "rates": {"25 °C": {"log10_prefactor_per_s": 12.5, "log10_rate_once_there_per_s": -28.3, "log10_rate_at_1_bar_per_s": -28.3, "its_range_over_the_methods": [-31.0, -27.3], "free_energy_of_reaction_eV": 1.0}, "400 °C": {"log10_prefactor_per_s": 12.2, "log10_rate_once_there_per_s": -5.9, "log10_rate_at_1_bar_per_s": -8.6, "its_range_over_the_methods": [-10.8, -8.3], "free_energy_of_reaction_eV": 1.61}, "900 °C": {"log10_prefactor_per_s": 12.1, "log10_rate_once_there_per_s": 1.7, "log10_rate_at_1_bar_per_s": -2.4, "its_range_over_the_methods": [-3.7, -2.3], "free_energy_of_reaction_eV": 2.38}}}}, {"cell": 1, "atoms_M_and_X": [7, 46], "chosen_for": "a low top", "outcome": "The path has one saddle.", "over_the_free_gas_and_the_bare_film_eV": {"before the top": {"r²SCAN+rVV10": -0.6, "r²SCAN": -0.3, "rev-vdW-DF2": -0.58, "PBE0-D3(BJ)": -0.62}, "top": {"r²SCAN+rVV10": 1.77, "r²SCAN": 2.06, "rev-vdW-DF2": 1.74, "PBE0-D3(BJ)": 1.79}, "products": {"r²SCAN+rVV10": 0.33, "r²SCAN": 0.62, "rev-vdW-DF2": 0.45, "PBE0-D3(BJ)": 0.25}}, "barrier_eV": {"r²SCAN+rVV10": 2.36, "r²SCAN": 2.36, "rev-vdW-DF2": 2.31, "PBE0-D3(BJ)": 2.4}, "r²SCAN+rVV10": {"zero-point_energies_to_add_eV": {"before the top": 0.06, "top": 0.01, "products": 0.15}, "top's_imaginary_wavenumber_with_the_rest_of_the_film_held_per_cm": 326, "bare_film": {"M's_neighbours_Å": "O 1.63, O 1.65, C 1.85, C 1.87", "X's_neighbours_Å": "H 1.10, H 1.10, Si 1.84, Si 1.85", "angles_at_X_from_M_degrees": [106, 111, 114], "distances_Å": {"M–X": 1.85}, "Bader_charges": {"M": 3.04, "X": -1.46}, "gap_at_Γ_eV": {"r²SCAN+rVV10": 5.5, "PBE0-D3(BJ)": 7.17}}, "before the top": {"distances_Å": {"M–X": 1.85, "M–Y": 3.84, "Y–H": 1.35, "X–H": 3.16}, "Bader_charges": {"M": 3.03, "X": -1.47, "Y": 0.03, "H": 0.0}, "Y's_neighbours_Å": "H 1.35, H 1.35", "gap_at_Γ_eV": {"r²SCAN+rVV10": 5.47, "PBE0-D3(BJ)": 7.11}}, "top": {"distances_Å": {"M–X": 2.21, "M–Y": 2.64, "Y–H": 1.92, "X–H": 1.22}, "Bader_charges": {"M": 2.97, "X": -1.16, "Y": -0.52, "H": 0.13}, "gap_at_Γ_eV": {"r²SCAN+rVV10": 4.31, "PBE0-D3(BJ)": 5.88}}, "products": {"distances_Å": {"M–X": 3.75, "M–Y": 2.15, "Y–H": 2.51, "X–H": 1.09}, "Bader_charges": {"M": 3.01, "X": -0.84, "Y": -0.69, "H": 0.05}, "Y's_neighbours_Å": "H 1.35, Si 2.15", "gap_at_Γ_eV": {"r²SCAN+rVV10": 5.19, "PBE0-D3(BJ)": 6.82}}, "atoms_about_M_at_the_top_Å": "Si(M) 0.00 0.00 0.00; O -1.03 -0.12 1.25; O -0.62 -1.26 -0.89; H(H) 0.03 1.68 -0.66; C 1.83 -0.29 -0.04; C(X) -0.53 1.32 -1.69; H 2.29 0.54 -0.60; H 2.22 -0.21 0.98; H 0.04 0.74 -2.42; S(Y) 0.63 2.34 1.03; H -0.35 2.38 -1.97; H -0.60 2.90 1.05; Si -2.38 1.25 -1.84; O -3.12 -0.13 -1.46; O -2.92 2.41 -0.83; O -2.69 1.54 -3.39; H 3.02 3.51 0.46", "rates": {"25 °C": {"log10_prefactor_per_s": 12.7, "log10_rate_once_there_per_s": -27.2, "log10_rate_at_1_bar_per_s": -27.2, "its_range_over_the_methods": [-30.2, -26.4], "free_energy_of_reaction_eV": 0.93}, "400 °C": {"log10_prefactor_per_s": 12.2, "log10_rate_once_there_per_s": -5.5, "log10_rate_at_1_bar_per_s": -8.3, "its_range_over_the_methods": [-10.5, -8.1], "free_energy_of_reaction_eV": 1.49}, "900 °C": {"log10_prefactor_per_s": 12.1, "log10_rate_once_there_per_s": 1.9, "log10_rate_at_1_bar_per_s": -2.3, "its_range_over_the_methods": [-3.6, -2.2], "free_energy_of_reaction_eV": 2.19}}}}, {"cell": 1, "atoms_M_and_X": [30, 45], "chosen_for": "being typical", "outcome": "The path has one saddle.", "over_the_free_gas_and_the_bare_film_eV": {"before the top": {"r²SCAN+rVV10": -0.59, "r²SCAN": -0.3, "rev-vdW-DF2": -0.57, "PBE0-D3(BJ)": -0.62}, "top": {"r²SCAN+rVV10": 2.19, "r²SCAN": 2.49, "rev-vdW-DF2": 2.23, "PBE0-D3(BJ)": 2.16}, "products": {"r²SCAN+rVV10": 0.35, "r²SCAN": 0.63, "rev-vdW-DF2": 0.57, "PBE0-D3(BJ)": 0.27}}, "barrier_eV": {"r²SCAN+rVV10": 2.78, "r²SCAN": 2.79, "rev-vdW-DF2": 2.8, "PBE0-D3(BJ)": 2.78}, "r²SCAN+rVV10": {"zero-point_energies_to_add_eV": {"before the top": 0.06, "top": 0.03, "products": 0.15}, "top's_imaginary_wavenumber_with_the_rest_of_the_film_held_per_cm": 337, "bare_film": {"M's_neighbours_Å": "O 1.64, O 1.65, C 1.85, C 1.86", "X's_neighbours_Å": "H 1.09, H 1.10, Si 1.85, Si 1.85", "angles_at_X_from_M_degrees": [110, 110, 111], "distances_Å": {"M–X": 1.85}, "Bader_charges": {"M": 3.03, "X": -1.45}, "gap_at_Γ_eV": {"r²SCAN+rVV10": 5.5, "PBE0-D3(BJ)": 7.17}}, "before the top": {"distances_Å": {"M–X": 1.85, "M–Y": 4.53, "Y–H": 1.35, "X–H": 3.69}, "Bader_charges": {"M": 3.03, "X": -1.45, "Y": 0.04, "H": -0.01}, "Y's_neighbours_Å": "H 1.34, H 1.35", "gap_at_Γ_eV": {"r²SCAN+rVV10": 5.48, "PBE0-D3(BJ)": 7.12}}, "top": {"distances_Å": {"M–X": 2.21, "M–Y": 2.65, "Y–H": 1.9, "X–H": 1.21}, "Bader_charges": {"M": 2.95, "X": -1.18, "Y": -0.55, "H": 0.1}, "gap_at_Γ_eV": {"r²SCAN+rVV10": 4.09, "PBE0-D3(BJ)": 5.63}}, "products": {"distances_Å": {"M–X": 3.64, "M–Y": 2.12, "Y–H": 2.58, "X–H": 1.08}, "Bader_charges": {"M": 3.0, "X": -0.74, "Y": -0.66, "H": 0.05}, "Y's_neighbours_Å": "H 1.34, Si 2.12", "gap_at_Γ_eV": {"r²SCAN+rVV10": 5.0, "PBE0-D3(BJ)": 6.61}}, "atoms_about_M_at_the_top_Å": "Si(M) 0.00 0.00 0.00; O 0.28 1.30 -0.96; O -0.70 0.73 1.32; H(H) 1.64 -0.68 0.25; C -1.27 -1.25 -0.45; C(X) 1.79 -0.06 1.29; H 1.70 1.02 1.35; H -2.17 -1.08 0.14; H -0.91 -2.26 -0.22; S(Y) 1.47 -1.80 -1.28; Si -0.43 2.78 -1.00; H 2.86 -0.25 1.09; H 2.33 -0.97 -1.88; O -0.20 -1.41 2.90; Si 1.34 -0.94 2.85; O 1.75 0.07 4.02; O 2.22 -2.30 3.02", "rates": {"25 °C": {"log10_prefactor_per_s": 12.1, "log10_rate_once_there_per_s": -34.9, "log10_rate_at_1_bar_per_s": -34.9, "its_range_over_the_methods": [-37.9, -34.9], "free_energy_of_reaction_eV": 0.96}, "400 °C": {"log10_prefactor_per_s": 11.7, "log10_rate_once_there_per_s": -9.1, "log10_rate_at_1_bar_per_s": -11.8, "its_range_over_the_methods": [-14.1, -11.6], "free_energy_of_reaction_eV": 1.55}, "900 °C": {"log10_prefactor_per_s": 11.6, "log10_rate_once_there_per_s": -0.4, "log10_rate_at_1_bar_per_s": -4.5, "its_range_over_the_methods": [-5.8, -4.4], "free_energy_of_reaction_eV": 2.29}}}}, {"cell": 2, "atoms_M_and_X": [3, 37], "chosen_for": "low products", "outcome": "The path has one saddle.", "over_the_free_gas_and_the_bare_film_eV": {"before the top": {"r²SCAN+rVV10": -0.14, "r²SCAN": 0.18, "rev-vdW-DF2": -0.01, "PBE0-D3(BJ)": -0.18}, "top": {"r²SCAN+rVV10": 2.52, "r²SCAN": 2.83, "rev-vdW-DF2": 2.39, "PBE0-D3(BJ)": 2.5}, "products": {"r²SCAN+rVV10": -0.64, "r²SCAN": -0.35, "rev-vdW-DF2": -0.62, "PBE0-D3(BJ)": -0.74}}, "barrier_eV": {"r²SCAN+rVV10": 2.66, "r²SCAN": 2.65, "rev-vdW-DF2": 2.4, "PBE0-D3(BJ)": 2.68}, "r²SCAN+rVV10": {"zero-point_energies_to_add_eV": {"before the top": 0.1, "top": -0.02, "products": 0.14}, "top's_imaginary_wavenumber_with_the_rest_of_the_film_held_per_cm": 862, "bare_film": {"M's_neighbours_Å": "O 1.66, C 1.88, C 1.88, C 1.90", "X's_neighbours_Å": "H 1.10, H 1.10, Si 1.84, Si 1.90", "angles_at_X_from_M_degrees": [108, 109, 117], "distances_Å": {"M–X": 1.9}, "Bader_charges": {"M": 2.91, "X": -1.39}, "gap_at_Γ_eV": {"r²SCAN+rVV10": 5.43, "PBE0-D3(BJ)": 7.13}}, "before the top": {"distances_Å": {"M–X": 1.89, "M–Y": 4.92, "Y–H": 1.34, "X–H": 5.42}, "Bader_charges": {"M": 2.92, "X": -1.45, "Y": 0.05, "H": -0.01}, "Y's_neighbours_Å": "H 1.34, H 1.34", "gap_at_Γ_eV": {"r²SCAN+rVV10": 4.67, "PBE0-D3(BJ)": 6.33}}, "top": {"distances_Å": {"M–X": 2.31, "M–Y": 2.39, "Y–H": 1.45, "X–H": 1.64}, "Bader_charges": {"M": 2.79, "X": -1.26, "Y": -0.29, "H": 0.26}, "gap_at_Γ_eV": {"r²SCAN+rVV10": 4.28, "PBE0-D3(BJ)": 5.82}}, "products": {"distances_Å": {"M–X": 3.7, "M–Y": 2.13, "Y–H": 3.31, "X–H": 1.09}, "Bader_charges": {"M": 2.89, "X": -0.78, "Y": -0.69, "H": 0.01}, "Y's_neighbours_Å": "H 1.35, Si 2.13", "gap_at_Γ_eV": {"r²SCAN+rVV10": 4.79, "PBE0-D3(BJ)": 6.43}}, "atoms_about_M_at_the_top_Å": "Si(M) 0.00 0.00 0.00; O 0.68 1.16 -0.95; C -1.86 -0.12 -0.12; C 0.12 0.97 1.66; H(H) 1.15 -1.75 -0.46; C(X) 0.28 -1.41 -1.81; H -2.09 0.93 -0.37; S(Y) 1.52 -1.58 0.93; H -0.37 1.95 1.48; H 1.17 1.21 1.87; H -2.22 -0.73 -0.96; H -0.49 -0.86 -2.37; H 2.55 -0.78 0.57; H -0.14 -2.42 -1.67; Si 1.74 -1.34 -2.93; O 3.10 -1.09 -2.05; O 1.70 -0.06 -3.93; H 1.57 -3.86 2.37; O 1.95 -2.63 -3.94", "rates": {"25 °C": {"log10_prefactor_per_s": 14.5, "log10_rate_once_there_per_s": -30.5, "log10_rate_at_1_bar_per_s": -37.5, "its_range_over_the_methods": [-42.8, -35.4], "free_energy_of_reaction_eV": -0.05}, "400 °C": {"log10_prefactor_per_s": 13.6, "log10_rate_once_there_per_s": -6.3, "log10_rate_at_1_bar_per_s": -13.8, "its_range_over_the_methods": [-16.1, -12.8], "free_energy_of_reaction_eV": 0.52}, "900 °C": {"log10_prefactor_per_s": 13.4, "log10_rate_once_there_per_s": 2.0, "log10_rate_at_1_bar_per_s": -5.4, "its_range_over_the_methods": [-6.8, -4.9], "free_energy_of_reaction_eV": 1.23}}}}, {"cell": 2, "atoms_M_and_X": [12, 33], "chosen_for": "being typical", "outcome": "The path has one saddle.", "over_the_free_gas_and_the_bare_film_eV": {"before the top": {"r²SCAN+rVV10": -0.48, "r²SCAN": -0.18, "rev-vdW-DF2": -0.45, "PBE0-D3(BJ)": -0.51}, "top": {"r²SCAN+rVV10": 2.52, "r²SCAN": 2.86, "rev-vdW-DF2": 2.59, "PBE0-D3(BJ)": 2.57}, "products": {"r²SCAN+rVV10": 0.52, "r²SCAN": 0.85, "rev-vdW-DF2": 0.65, "PBE0-D3(BJ)": 0.47}}, "barrier_eV": {"r²SCAN+rVV10": 3.0, "r²SCAN": 3.03, "rev-vdW-DF2": 3.05, "PBE0-D3(BJ)": 3.08}, "r²SCAN+rVV10": {"zero-point_energies_to_add_eV": {"before the top": 0.06, "top": 0.03, "products": 0.18}, "top's_imaginary_wavenumber_with_the_rest_of_the_film_held_per_cm": 470, "bare_film": {"M's_neighbours_Å": "O 1.63, O 1.64, C 1.85, C 1.86", "X's_neighbours_Å": "H 1.10, H 1.10, Si 1.86, Si 1.87", "angles_at_X_from_M_degrees": [107, 110, 115], "distances_Å": {"M–X": 1.86}, "Bader_charges": {"M": 3.04, "X": -1.4}, "gap_at_Γ_eV": {"r²SCAN+rVV10": 5.43, "PBE0-D3(BJ)": 7.13}}, "before the top": {"distances_Å": {"M–X": 1.86, "M–Y": 4.73, "Y–H": 1.34, "X–H": 3.64}, "Bader_charges": {"M": 3.04, "X": -1.43, "Y": 0.03, "H": -0.01}, "Y's_neighbours_Å": "H 1.34, H 1.35", "gap_at_Γ_eV": {"r²SCAN+rVV10": 5.12, "PBE0-D3(BJ)": 6.8}}, "top": {"distances_Å": {"M–X": 2.36, "M–Y": 2.84, "Y–H": 1.92, "X–H": 1.21}, "Bader_charges": {"M": 2.98, "X": -0.98, "Y": -0.48, "H": -0.02}, "gap_at_Γ_eV": {"r²SCAN+rVV10": 3.44, "PBE0-D3(BJ)": 5.0}}, "products": {"distances_Å": {"M–X": 3.57, "M–Y": 2.17, "Y–H": 3.11, "X–H": 1.09}, "Bader_charges": {"M": 2.96, "X": -0.67, "Y": -0.66, "H": 0.0}, "Y's_neighbours_Å": "H 1.34, Si 2.17", "gap_at_Γ_eV": {"r²SCAN+rVV10": 5.1, "PBE0-D3(BJ)": 6.77}}, "atoms_about_M_at_the_top_Å": "Si(M) 0.00 0.00 0.00; O 0.48 -0.29 -1.50; O -1.19 1.07 0.11; H(H) -0.59 -1.51 0.73; C 1.43 0.87 0.81; H 1.25 1.92 0.55; C(X) -0.01 -1.54 1.79; H 1.41 0.83 1.90; H 1.02 -1.25 2.00; S(Y) -2.05 -1.92 -0.45; H -0.03 -2.63 1.73; H -1.26 -2.98 -0.68; Si -1.27 -0.94 3.07; O -3.68 0.50 0.10; H -3.11 -0.32 -2.67; O -0.24 -0.64 4.32", "rates": {"25 °C": {"log10_prefactor_per_s": 12.2, "log10_rate_once_there_per_s": -38.6, "log10_rate_at_1_bar_per_s": -38.8, "its_range_over_the_methods": [-44.1, -38.8], "free_energy_of_reaction_eV": 1.18}, "400 °C": {"log10_prefactor_per_s": 11.8, "log10_rate_once_there_per_s": -10.7, "log10_rate_at_1_bar_per_s": -14.4, "its_range_over_the_methods": [-16.8, -14.4], "free_energy_of_reaction_eV": 1.8}, "900 °C": {"log10_prefactor_per_s": 11.7, "log10_rate_once_there_per_s": -1.2, "log10_rate_at_1_bar_per_s": -5.9, "its_range_over_the_methods": [-7.4, -5.9], "free_energy_of_reaction_eV": 2.6}}}}, {"cell": 3, "atoms_M_and_X": [4, 41], "chosen_for": "being typical", "outcome": "The path has one saddle.", "over_the_free_gas_and_the_bare_film_eV": {"before the top": {"r²SCAN+rVV10": -0.48, "r²SCAN": -0.24, "rev-vdW-DF2": -0.48, "PBE0-D3(BJ)": -0.52}, "top": {"r²SCAN+rVV10": 2.57, "r²SCAN": 2.85, "rev-vdW-DF2": 2.49, "PBE0-D3(BJ)": 2.62}, "products": {"r²SCAN+rVV10": 0.72, "r²SCAN": 1.0, "rev-vdW-DF2": 0.71, "PBE0-D3(BJ)": 0.69}}, "barrier_eV": {"r²SCAN+rVV10": 3.06, "r²SCAN": 3.09, "rev-vdW-DF2": 2.97, "PBE0-D3(BJ)": 3.13}, "r²SCAN+rVV10": {"zero-point_energies_to_add_eV": {"before the top": 0.03, "top": 0.03, "products": 0.14}, "top's_imaginary_wavenumber_with_the_rest_of_the_film_held_per_cm": 321, "bare_film": {"M's_neighbours_Å": "O 1.62, O 1.62, O 1.63, C 1.84", "X's_neighbours_Å": "H 1.10, H 1.10, Si 1.84, Si 1.86", "angles_at_X_from_M_degrees": [110, 110, 110], "distances_Å": {"M–X": 1.84}, "Bader_charges": {"M": 3.15, "X": -1.45}, "gap_at_Γ_eV": {"r²SCAN+rVV10": 5.35, "PBE0-D3(BJ)": 7.01}}, "before the top": {"distances_Å": {"M–X": 1.84, "M–Y": 5.89, "Y–H": 1.34, "X–H": 4.4}, "Bader_charges": {"M": 3.15, "X": -1.41, "Y": 0.04, "H": 0.0}, "Y's_neighbours_Å": "H 1.34, H 1.34", "gap_at_Γ_eV": {"r²SCAN+rVV10": 5.25, "PBE0-D3(BJ)": 6.93}}, "top": {"distances_Å": {"M–X": 2.31, "M–Y": 2.83, "Y–H": 2.06, "X–H": 1.2}, "Bader_charges": {"M": 3.16, "X": -0.95, "Y": -0.49, "H": -0.06}, "other_bonds_changed": {"made": {"Si(M)–H(H)": 1}}, "gap_at_Γ_eV": {"r²SCAN+rVV10": 3.39, "PBE0-D3(BJ)": 4.95}}, "products": {"distances_Å": {"M–X": 3.53, "M–Y": 2.16, "Y–H": 2.65, "X–H": 1.09}, "Bader_charges": {"M": 3.12, "X": -0.73, "Y": -0.65, "H": 0.03}, "Y's_neighbours_Å": "H 1.34, Si 2.16", "gap_at_Γ_eV": {"r²SCAN+rVV10": 5.0, "PBE0-D3(BJ)": 6.67}}, "atoms_about_M_at_the_top_Å": "Si(M) 0.00 0.00 0.00; O -0.18 -0.63 1.44; O -1.15 0.99 -0.45; O 1.39 0.84 0.07; H(H) -0.10 -1.22 -1.25; C(X) 0.75 -0.85 -2.01; H 0.88 0.20 -2.27; S(Y) -1.33 -2.49 -0.20; O 2.43 -1.77 0.09; H 0.20 -1.34 -2.83; Si 2.28 -1.82 -1.54; H -1.98 -0.35 -2.70; H -1.49 -2.92 -1.47; H -3.09 -1.18 -1.63; H 3.56 0.04 -2.19; O 1.97 -3.39 -1.94", "rates": {"25 °C": {"log10_prefactor_per_s": 11.2, "log10_rate_once_there_per_s": -40.4, "log10_rate_at_1_bar_per_s": -40.5, "its_range_over_the_methods": [-43.8, -39.0], "free_energy_of_reaction_eV": 1.32}, "400 °C": {"log10_prefactor_per_s": 10.9, "log10_rate_once_there_per_s": -11.9, "log10_rate_at_1_bar_per_s": -14.5, "its_range_over_the_methods": [-16.6, -13.9], "free_energy_of_reaction_eV": 1.89}, "900 °C": {"log10_prefactor_per_s": 10.8, "log10_rate_once_there_per_s": -2.3, "log10_rate_at_1_bar_per_s": -5.9, "its_range_over_the_methods": [-7.1, -5.6], "free_energy_of_reaction_eV": 2.61}}}}], "run_times": ["r²SCAN+rVV10 relaxation of the film alone, in VASP, 3 runs (128 atoms): 240 to 320 s each on 16 vCPUs (AMD EPYC, Intel Xeon).", "a search for the reaction's paths with the learned potential PET-MAD and D3(BJ), 3 runs (131 atoms): 2,621 to 3,424 s each on 8 vCPUs (Intel Xeon).", "r²SCAN+rVV10 search for the saddle and its two sides, in VASP, with the learned potential PET-MAD choosing the steps, 6 runs (131 atoms): 1,729 to 2,623 s each on 16 vCPUs (AMD EPYC, Intel Xeon).", "r²SCAN+rVV10 relaxation of the products, in VASP, with the learned potential PET-MAD choosing the steps, 6 runs (131 atoms): 230 to 1,106 s each on 16 vCPUs (AMD EPYC, Intel Xeon).", "single points in r²SCAN+rVV10, then rev-vdW-DF2, then r²SCAN, then PBE0-D3(BJ), in VASP, 22 runs (3 to 131 atoms): 213 to 2,111 s each on 16 vCPUs (AMD EPYC, Intel Xeon).", "r²SCAN+rVV10 vibrations of the reacting atoms, by finite differences, in VASP, 24 runs (128 to 131 atoms): 1,002 to 5,766 s each on 16 vCPUs (AMD EPYC, Intel Xeon).", "r²SCAN+rVV10 single points with no spin, opposed spins and as a triplet, in VASP, 12 runs (131 atoms): 367 to 2,287 s each on 16 vCPUs (AMD EPYC, Intel Xeon).", "r²SCAN+rVV10 relaxation of the film once the gas is taken out, in VASP, with the learned potential PET-MAD choosing the steps, 6 runs (128 atoms): 204 to 223 s each on 16 vCPUs (AMD EPYC, Intel Xeon).", "r²SCAN+rVV10 relaxation and vibrations of the free gas, in VASP (3 atoms): 383 s on 16 vCPUs (AMD EPYC)."]}